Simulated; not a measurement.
{"formula": "RhSi", "space_group": "P2_1/c", "property": "relaxed structure and ground state", "method": {"name": "rVV10", "program": "VASP 6.6.1", "in_general": "The crystal is relaxed with density functional theory in VASP, a plane-wave PAW code, using rVV10, a nonlocal van der Waals functional, with spin. DFT starts from a learned potential's guess (PET-MAD or PET-OMat) where that lies near the starting structure, and from the starting structure too where the guess goes far. A few collinear magnetic orders are tried wherever a moment survives, and the relaxation keeps the starting symmetry unless such an order lowers it. All this is at 0 K, for perfectly ordered crystals, without zero-point energy, spin–orbit coupling or a Hubbard U. VASP gives the energies, forces and stresses, and our own optimiser moves the atoms and the cell, with the stress corrected for the finite cutoff."}, "structure": {"cell": {"a": 4.631, "b": 4.619, "c": 5.681, "beta": 114.4}, "sites": [["Rh", "4e", 0.1999, 0.1419, 0.378], ["Si", "4e", 0.2842, 0.6459, 0.5521]], "relaxed_in": "rVV10", "starting_structure": "a measured one from the Crystallography Open Database", "before_relaxation": {"space_group": "P2_1/c", "cell": {"a": 4.588, "b": 4.568, "c": 5.535, "beta": 115.92}, "sites": [["Rh", "4e", 0.1994, 0.1499, 0.3994], ["Si", "4e", 0.303, 0.638, 0.606]]}}, "values": {"volume_Å3_per_atom": 13.83, "density_g_per_cm3": 7.86, "formation_energy_eV_per_atom": -0.661, "band_gap_eV": 0.0, "magnetic_order": "none"}, "measured": ["Measured at an unlisted temperature: a = 4.588 Å, b = 4.568 Å, c = 5.535 Å and β = 115.92° (Schellenberg et al., Journal of the Less-Common Metals 109, 261, 1985; COD 1540903). The relaxed volume is 6.1% larger. In the measured cell, the relaxed fractional coordinates put every atom within 0.28 Å of its measured place."], "notes_on_the_results": {"notes": ["Relaxed RhSi: space group P2_1/c, 8 atoms in the primitive cell, 13.83 Å³ per atom, 7.86 g/cm³", "Neighbours: Rh has 7 Si (6 at 2.44 to 2.62 and 1 at 3.13 Å) and 6 Rh at 2.86 to 3.03 Å. Si has 7 Rh (6 at 2.44 to 2.62 and 1 at 3.13 Å) and 4 Si (1 at 2.67, 1 at 2.79 and 2 at 3.00 Å).", "DFT ends in this structure both from the starting structure and from a learned potential's guess.", "Formation energy: −0.661 eV per atom, from fcc Rh (space group Fm-3m) and Si (space group Fd-3m).", "Magnetism: no moments. No lower state came from starting with parallel spins.", "Band gap (rVV10): none, as the valence and conduction bands overlap, by at least 0.43 eV. The density of states at the Fermi level, averaged over about 0.1 eV, is 0.09 per eV per atom."]}, "run_times": {"this_calculation": ["VASP, rVV10 single point, 5 runs (8 atoms): from 46 s (48 k-points, spin-polarised, light settings) to 2.1 min (420 k-points) on 16 vCPUs, summing to 6.0 min.", "The learned potential PET-OMat, finite-difference Hessian to precondition DFT's relaxation, 2 runs (8 atoms): 12 to 13 s each on 4 vCPUs (AMD EPYC).", "VASP, rVV10 relaxation, 2 runs (8 atoms): 3.1 min (72 k-points, 7 steps) and 4.6 min (192 k-points, 4 steps) on 16 vCPUs.", "VASP, rVV10 single point with band energies (8 atoms, 420 k-points, bands at 1,314 k-points): 8.9 min on 16 vCPUs (Intel Xeon).", "Together these used 6.1 vCPU-hours."]}}